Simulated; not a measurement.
{"formula": "RbTb(SeO4)2", "space_group": "P-3", "property": "electric field gradients and quadrupole couplings", "method": {"name": "r²SCAN", "program": "our DFT code", "known_error": "In our tests on 74 crystals, 83 quadrupole couplings of various elements lay typically 10% from the measured ones, and within 25% four times in five, though small ones can be far off."}, "notes": ["The gradients are for atoms at rest. Vzz is the tensor's principal value of largest size. A coupling is the size of eQVzz/h, for the isotope's tabulated quadrupole moment Q (Stone, IAEA, INDC(NDS)-0833, 2021). A site's number counts its element's sites in the structure's order.", "Any hyperfine field from the 4f moments of Tb is left out.", "The remaining notes are on the crystal's structure and ground state.", "Tb is calculated as trivalent, with its 4f electrons held in the core, so their moment and levels are left out. Its PAW file is pslibrary's, regenerated with an added f projector that was set by agreement with VASP.", "Tb's filled 4f level can really lie above the anions' bands, and narrow the gap greatly.", "The gap in r²SCAN is usually too narrow, unless a real 4f level lies inside it."], "values": {"sites": {"Rb": {"Vzz_1e21_V_per_m2": 2.79, "asymmetry": 0.0, "Vzz_axis": "along c", "isotope": "87Rb", "quadrupole_coupling_size_MHz": 9.01, "highest_NQR_line_MHz": 4.5}, "Tb": {"Vzz_1e21_V_per_m2": null}, "Se": {"Vzz_1e21_V_per_m2": -6.7, "asymmetry": 0.0}, "O1": {"Vzz_1e21_V_per_m2": 18.2, "asymmetry": 0.0, "isotope": "17O", "quadrupole_coupling_size_MHz": 11.3, "highest_NQR_line_MHz": 3.38}, "O2": {"Vzz_1e21_V_per_m2": 16.6, "asymmetry": 0.0, "isotope": "17O", "quadrupole_coupling_size_MHz": 10.3, "highest_NQR_line_MHz": 3.08}}}, "structure": {"cell": {"a": 5.425, "c": 8.448}, "sites": [["Rb", "1a", 0, 0, 0], ["Tb", "1b", 0, 0, 0.5], ["Se", "2d", "1/3", "2/3", 0.265], ["O", "2d", "1/3", "2/3", 0.0741], ["O", "6g", 0.0803, 0.3583, 0.3342]], "relaxed_in": "r²SCAN", "starting_structure": "a calculated one from the Alexandria database"}, "ground_state": {"method": "r²SCAN", "program": "our DFT code", "energy_above_hull_meV_per_atom": 0, "magnetic_order_without_4f_moments": "none"}, "notes_on_the_results": {"notes": ["In 10²¹ V/m², Vzz comes out as −7.7 (asymmetry 0.00) at Tb. That isn't given as a value, since the 4f electrons are frozen as a round shell, which leaves out their own gradient."]}, "run_times": {"this_property": ["Our DFT code, r²SCAN single point with electric field gradients (12 atoms, 192 k-points): 17 s on 4 vCPUs (Intel Xeon)."]}}